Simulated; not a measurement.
{"material": "amorphous Si₅₅N₂₈C₁₂H₅ at 2.424 g/cm³", "nominal_atomic_percent": {"C": 12.0, "H": 5.0, "N": 28.0, "Si": 55.0}, "how_its_cells_were_made": "Learned potentials (NEPs) cooled 6 melts of about 103 atoms (starting temperature 3400 to 4000 K) at 7.5 to 33 K/ps, at the stated density. Of several coolings of each, the amorphous one of lowest energy was annealed by the learned potential PET-MAD. The amorphous ones were 2 from NEP89 and 4 from the NEP fitted to PBEsol. VASP, in r²SCAN+rVV10 without spin, then relaxed each glass's atoms at 0 K. Springs hindered gas molecules from forming while it was hot. The density is an input. So fast a quench leaves far more dangling bonds than a real film has, and the composition may really crystallise or unmix.", "cell": "Number 5 of 6. One cell's values scatter about the glass's.", "atoms_in_the_cell": {"C": 12, "H": 6, "N": 28, "Si": 56}, "structure": {"method": "A learned potential's quench, last relaxed in r²SCAN+rVV10 by our DFT code.", "cubic_cell_side_angstrom": 11.316, "positions_angstrom": {"C": [[10.15, 0.71, 3.1], [0.04, 8.83, 5.65], [5.98, 10.01, 3.81], [1.99, 5.53, 7.17], [9.64, 7.28, 0.76], [2.4, 3.9, 9.39], [9.47, 6.96, 9.24], [3.52, 1.16, 4.39], [10.54, 6.01, 0.59], [7.21, 2.58, 6.99], [10.06, 9.59, 5.51], [9.3, 2.95, 4.93]], "H": [[6.6, 1.88, 7.58], [4.96, 9.6, 3.84], [5.97, 10.89, 3.16], [10.16, 0.18, 6.9], [4.11, 0.74, 3.59], [7.6, 0.68, 9.24]], "N": [[9.21, 2.77, 9.28], [9.71, 1.03, 7.25], [8.0, 0.18, 5.17], [8.5, 1.1, 0.29], [8.26, 4.06, 0.2], [10.39, 3.02, 0.8], [0.48, 2.94, 7.92], [8.9, 4.85, 2.78], [11.16, 9.65, 1.52], [6.78, 4.53, 4.7], [8.99, 4.86, 7.33], [0.69, 1.59, 5.24], [0.18, 4.21, 5.68], [0.96, 0.88, 1.09], [2.8, 3.0, 6.5], [4.98, 4.57, 7.2], [6.81, 6.72, 7.63], [7.62, 2.35, 2.67], [8.69, 9.59, 2.83], [6.94, 4.5, 9.21], [0.26, 1.26, 9.69], [7.28, 8.94, 6.07], [9.59, 6.08, 5.13], [10.39, 7.43, 3.28], [0.72, 3.21, 2.91], [7.39, 7.14, 3.49], [4.68, 6.05, 9.58], [1.32, 10.67, 3.66]], "Si": [[9.8, 4.51, 5.83], [5.83, 5.51, 8.4], [4.82, 9.84, 6.99], [3.08, 0.36, 9.49], [8.75, 1.39, 2.01], [8.11, 3.68, 8.26], [10.88, 5.97, 9.97], [0.29, 11.13, 2.31], [0.9, 8.84, 7.36], [1.68, 4.77, 3.15], [5.96, 3.64, 6.01], [4.23, 7.33, 1.29], [8.54, 1.62, 6.05], [1.13, 5.91, 1.01], [8.59, 6.58, 7.66], [1.47, 9.17, 4.51], [7.12, 8.82, 2.89], [11.01, 7.13, 4.86], [10.46, 1.87, 8.53], [3.99, 6.22, 3.37], [2.59, 7.29, 7.27], [9.26, 10.66, 4.18], [5.8, 9.02, 0.92], [5.01, 11.05, 10.87], [4.74, 5.41, 11.27], [1.27, 5.54, 5.37], [1.95, 0.43, 4.91], [2.29, 7.73, 0.04], [8.99, 6.4, 3.52], [9.56, 4.56, 1.22], [8.38, 7.2, 10.76], [9.08, 2.65, 10.99], [10.91, 8.23, 9.31], [3.73, 7.54, 9.37], [5.25, 9.38, 9.24], [6.07, 7.73, 6.38], [8.03, 3.6, 3.7], [6.61, 10.45, 5.49], [2.53, 10.63, 7.2], [3.19, 7.77, 4.96], [0.76, 2.63, 1.23], [8.88, 8.61, 6.42], [1.71, 2.19, 9.13], [2.46, 4.15, 11.29], [0.48, 9.3, 11.24], [1.1, 0.17, 10.79], [9.95, 8.54, 2.05], [4.02, 2.47, 5.38], [7.38, 0.15, 10.61], [6.16, 6.2, 4.37], [7.22, 9.13, 10.4], [7.11, 5.11, 10.85], [0.94, 4.72, 8.56], [3.3, 4.28, 7.63], [1.06, 2.88, 6.28], [10.89, 2.26, 4.04]]}}, "density": {"method": "It's an input.", "g_per_cm3": 2.42}, "pressure": {"method": "The static pressure at that density, in r²SCAN+rVV10 by our DFT code.", "known_error": "It was within 1.5 GPa of VASP's in 19 films. It depends on the quench, and isn't a prediction of a deposited film's stress.", "gpa": -2.9}, "thermal_conductivity": {"method": "Calculated by the harmonic theory of Allen and Feldman, in r²SCAN+rVV10 without spin, by our plane-wave PAW DFT code. That relaxed the cell's atoms again at its volume, to 0.003 eV/Å, and found its force constants by perturbation theory, at 500 eV and the k-point (¼, ¼, ¼). They were interpolated to 4×4×4 wavevectors, with the long-ranged forces of the Born charges. A mode's diffusivity sums its couplings to the others by the heat flux, and we gave that sum's delta function a Gaussian's standard deviation of 1.5 meV, which is four spacings of the lower half of the modes. The modes have Bose–Einstein statistics, and the structure is frozen at every temperature. Anharmonicity, the long free paths of sound waves, any electrons' heat and a film's interfaces are left out.", "known_error": "It failed its check, and can read far too low. For 17 films of silicon nitride, silicon and carbon at room temperature, it gave a median 0.7 of the measured value, and 0.4 to 1.0 for eight in ten. It told them apart no better than one constant does. Hydrogenated silicon came out at a third of the measured value, and a bulk diamond-like carbon at under a tenth. Three carbon films read 0.8 to 1.5 at room temperature, and 0.4 to 0.9 at 100 K.", "cautions": ["Some of these results are doubtful; see the notes after them."], "at_300_k_w_per_m_k": 0.881, "along_x_y_and_z_at_300_k_w_per_m_k": [0.806, 0.881, 0.957], "by_temperature_w_per_m_k": {"100 K": 0.409, "150 K": 0.603, "200 K": 0.733, "250 K": 0.821, "300 K": 0.881, "400 K": 0.956, "500 K": 0.998, "600 K": 1.02}, "notes_on_the_results": {"cautions": ["In this cell, halving or doubling the Gaussian changes the value at 100 K by 14%."]}}, "dielectric_response": {"method": "Perturbation theory in r²SCAN+rVV10 by our DFT code, on a shifted 2×2×2 mesh, with the ions' part from the harmonic modes at Γ. One soft mode can dominate that part in a cell.", "known_error": "These weren't checked against measurements, and defect levels in a quenched cell's gap can inflate them. In 16 cells the electronic constant was a median 7% above that of a method in VASP, and the static one 11%.", "electronic_dielectric_constant": 8.86, "static_dielectric_constant": 13.1, "mean_born_charges_e": {"C": -2.23, "H": 0.05, "N": -3.05, "Si": 2.0}}, "run_times": ["r²SCAN+rVV10 relaxation, perturbation theory with a field and Allen–Feldman sums in our DFT code (102 atoms): 679 s on 16 vCPUs (AMD EPYC)."]}